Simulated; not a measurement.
{"formula": "Sc6RuCu5", "space_group": "Cmmm", "property": "relaxed structure and formation energy", "method": {"name": "r²SCAN", "program": "dft", "known_error": "On alloys and other crystals with few anions or none in our tests, it missed measured formation enthalpies by 0.05 eV per atom and volumes by 1.5% on average. Its competing phases and elements may have used any of our builds. Put on one zero, their energies agreed within 0.13 meV per atom in nine of ten, but about one magnetic run in fifty ended in another state."}, "notes": ["A learned potential took the relaxation's first steps, and DFT finished it. No distortion of lower symmetry was looked for, except any that an order of spins or orbitals brings, so the crystal may be unstable against one.", "The hull is built from a list of measured and predicted phases of these elements, in the same method. Most of those were relaxed by a learned potential and then loosely by DFT, which in a few left the potential's cell as it was.", "In our tests the cohesive energies of 22 transition metals missed by 0.4 eV per atom on average, and a compound carries its elements' errors in proportion.", "The states at the Fermi level are averaged over about 0.1 eV.", "A label such as Sc1 counts that element's sites, in the structure's order.", "The formation energy is relative to hcp Sc (ferromagnetic in r²SCAN, unlike the real metal; the moments lower that metal by about 40 meV per Sc atom), hcp Ru and fcc Cu.", "Our list of phases has no other structure of this formula, so none was compared."], "structure": {"cell": {"a": 4.582, "b": 13.765, "c": 6.413}, "sites": [["Sc", "4k", 0, 0, 0.246], ["Sc", "8n", 0, 0.335, 0.2471], ["Ru", "2b", 0.5, 0, 0], ["Cu", "2c", 0.5, 0, 0.5], ["Cu", "4i", 0, 0.1631, 0], ["Cu", "4j", 0, 0.1658, 0.5]], "relaxed_in": "r²SCAN", "before_relaxation": {"source": "a calculated one from the Alexandria database", "space_group": "Cmmm", "cell": {"a": 4.6, "b": 13.842, "c": 6.482}, "sites": [["Sc", "4k", 0, 0, 0.2448], ["Sc", "8n", 0, 0.3353, 0.247], ["Ru", "2b", 0.5, 0, 0], ["Cu", "2c", 0.5, 0, 0.5], ["Cu", "4i", 0, 0.1648, 0], ["Cu", "4j", 0, 0.1652, 0.5]]}}, "values": {"formation_energy_eV_per_atom": -0.337, "energy_above_hull_meV_per_atom": 5, "cohesive_energy_eV_per_atom": 4.5, "band_gap_eV": 0.0, "states_at_fermi_level_per_eV_per_atom": 0.71, "unenhanced_sommerfeld_coefficient_mJ_per_K2_per_mol_of_atoms": 1.66, "density_g_per_cm3": 5.65, "volume_Å3_per_atom": 16.85, "magnetic_order": "none", "dimensions_of_bonding": 3, "is_polar": false, "nearest_neighbours_Å": {"Sc–Cu": 2.74, "Sc–Ru": 2.77}, "neighbours": {"Sc1": "6 Cu (2 at 2.74, 2 at 2.80 and 2 at 2.81 Å), 2 Ru at 2.78 Å and 6 Sc (1 at 3.15, 4 at 3.23 and 1 at 3.26 Å)", "Sc2": "1 Ru at 2.77 Å, 7 Cu at 2.79 to 2.85 Å and 6 Sc at 3.17 to 3.27 Å", "Ru": "8 Sc (4 at 2.77 and 4 at 2.78 Å) and 6 Cu at 3.21 Å", "Cu1": "8 Sc (4 at 2.79 and 4 at 2.81 Å), 2 Ru at 3.21 Å and 4 Cu at 3.23 Å", "Cu2": "8 Sc (2 at 2.74, 4 at 2.79 and 2 at 2.85 Å), 2 Cu at 3.21 Å and 2 Ru at 3.21 Å", "Cu3": "8 Sc (2 at 2.80, 4 at 2.81 and 2 at 2.84 Å) and 6 Cu (2 at 3.21, 2 at 3.23 and 2 at 3.26 Å)"}, "lowest_mixture_of_other_formulas": [{"formula": "Sc4RuCu3", "space_group": "P4/mmm", "share_of_atoms": 0.667, "formation_energy_eV_per_atom": -0.379, "structure_is_from": "Alexandria"}, {"formula": "ScCu", "space_group": "Pm-3m", "share_of_atoms": 0.333, "formation_energy_eV_per_atom": -0.27, "structure_is_from": "the Materials Project"}], "energy_above_that_mixture_meV_per_atom": 5}, "notes_on_the_results": {"notes": ["The relaxed crystal is itself among the listed phases, one from Alexandria.", "No lower state came from starting with parallel or opposed spins."]}, "run_times": {"relaxation_and_ground_state": ["The learned potential PET-MAD, first guess at the structure, which DFT may not use (12 atoms): 11 s on 4 vCPUs (Intel Xeon).", "r²SCAN single point, 9 runs (12 atoms): from 12 s (160 k-points, light settings) to 40 s (160 k-points, spin-polarised, light settings) on 4 vCPUs (AMD EPYC), summing to 3.9 min.", "r²SCAN single point, 3 runs (spin-polarised, light settings): from 12 s (12 atoms, 160 k-points) to 21 s (24 atoms, 80 k-points) on 16 vCPUs, summing to 50 s.", "r²SCAN relaxation, 2 runs (12 atoms): 13 s (192 k-points, 6 steps) and 19 s (432 k-points, 4 steps) on 16 vCPUs (AMD EPYC).", "r²SCAN single point with band energies (12 atoms, 216 k-points, bands at 214 k-points): 17 s on 16 vCPUs (AMD EPYC).", "Together these used 43 vCPU-minutes."]}}